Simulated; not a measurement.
{"material": "amorphous Y₂O₃ on Si₃Ge", "family": "amorphous insulators on silicon, germanium and other cubic channels", "design": {"channel": "Si3Ge", "host": "Y", "guest": null, "share": 0.3, "nitrogen": 0}, "what": "one periodic stack of partly crystallised Y₂O₃ and Si₃Ge(001), with two interfaces", "formula": "Y44Ge24O82Si64", "method": "A stack is periodic, with two abrupt interfaces on Si₃Ge(001), and has no native oxide, interlayer, hydrogen or fixed charge. The insulator has just enough extra anions to take the electrons of the faces' cut bonds. The channel is an unstrained, ordered cell of eight atoms, and not a random alloy. The insulator was melted and quenched between the faces by the learned potential PET-MAD, with every mass set to 25 u, under restraints that keep the channel whole, its back bonds free of anions, the anions apart and the film unpolarised. Then r²SCAN relaxed it for up to about eight steps at one k-point, with the channel's inner planes held, and lined up the two sides by the potentials at their atoms. The insulator's edges are medians over 6 cells of the glass alone, which PET-MAD quenched and r²SCAN relaxed. They are from PBE0 with 1/ε∞ of exact exchange, in one snapshot of PET-MAD's zero-point and 300 K vibrations. The channel's edges are HSE06's at r²SCAN's lattice, with the valence edge raised as spin–orbit coupling raises r²SCAN's. The code is our DFT code, but for the channel's lattice and spin–orbit shift and the glass's ε∞, which are VASP's.", "check_against_measurements": {"summary": "This method failed its check, against internal photoemission from one group on 12 channels and photoemission from seven groups on silicon. Between channels, a change in the insulator's conduction edge over the channel's valence edge was 0.68 eV off (root mean square), where 0.5 was allowed and predicting no change gives 0.70. A change of insulator was 0.69 eV off for electrons, against 0.64, and 0.87 for holes, against 0.92. Without silica, both were about twice as far off as predicting no change. Against internal photoemission, the conduction edges of insulators other than silica lay 0.5 eV too low on silicon, on average, and 0.5 eV too high on germanium. Barriers for holes were 0.7 eV too high on average, and Al₂O₃'s and HfO₂'s on silicon 0.9 to 2.3 eV too high. Nine of the alloy channels weren't compared, SiGe among them. The channel's gap, which the barrier for electrons subtracts, is unchecked, as are the density, the permittivity and the bonds.", "properties": {}}, "caveats": ["The potential feels no long-range field, and it sets where the ions near the interface end up, and so the interface's dipole. Melting eight pairs again in r²SCAN moved their mean barriers by up to 0.7 eV, and the standard errors leave that out.", "A stack has a gap if r²SCAN gives it over 0.3 eV at its one k-point. The others are averaged in, and the mean is unsound if they are the majority.", "By our own rule, a cell is partly crystallised if its cations' strongest Bragg peak is over half a perfect crystal's. Glassy ones have 0.15 to 0.4 of it, and some lie between.", "The hybrid's gaps of these glasses can miss those of real films by about 2 eV either way. Silica's is 9.9 eV against a measured 8.9 (Afanas'ev and Stesmans, 2000)."], "against_photoemission": "This very pair wasn't compared. In the check's Y₂O₃ on Si, the insulator's conduction edge over the channel's valence edge is 0.13 eV below the median of 2 series of measurements (whose values span 0.4 eV), and the barrier for holes is 0.14 eV below the median of 2 series of measurements (whose values span 0.8 eV). This design may miss by another amount.", "this_stack": {"electron_barrier_ev": 1.669, "hole_barrier_ev": 2.879, "r2scan_gap_at_one_k_point_ev": 1.219}, "mean_of_all_stacks": {"electron_barrier_ev": 1.724, "hole_barrier_ev": 2.824, "percent_with_a_gap": 100.0}, "partly_crystallised": true, "strongest_bragg_peak_of_the_cations": 0.587, "mean_atom_of_the_channel_faces": {"bonds_to_insulator_anions": 2.062, "bonds_to_insulator_cations": 0.0, "bonds_along_the_face": 0.0, "share_with_under_four_bonds": 0.0}, "largest_force_left_ev_angstrom": 0.067, "quench_ps": 13.8, "structure_from_learned_potential": {"lattice_angstrom": [[10.99, 0.0, 0.0], [0.0, 10.99, 0.0], [0.0, 0.0, 30.849]], "sites_fractional": [["Si", 0.0209, 0.0429, 0.4524], ["Si", 0.2365, 0.2418, 0.446], ["Si", 0.9784, 0.4852, 0.4471], ["Si", 0.2724, 0.7757, 0.4493], ["Si", 0.477, 0.9856, 0.4436], ["Si", 0.7698, 0.2802, 0.4474], ["Si", 0.527, 0.5291, 0.4473], ["Si", 0.7352, 0.7333, 0.4458], ["Ge", 0.1214, 0.3777, 0.4027], ["Si", 0.3727, 0.1294, 0.4009], ["Ge", 0.1198, 0.8822, 0.4075], ["Si", 0.3793, 0.6338, 0.4044], ["Ge", 0.6235, 0.3794, 0.4022], ["Si", 0.8792, 0.1366, 0.4042], ["Ge", 0.6221, 0.8724, 0.4023], ["Si", 0.8763, 0.6277, 0.4021], ["Si", 0.0007, 0.2516, 0.3562], ["Ge", 0.2476, 0.0005, 0.3569], ["Si", 0.0012, 0.7531, 0.3587], ["Ge", 0.2534, 0.5046, 0.3585], ["Si", 0.5001, 0.2512, 0.357], ["Ge", 0.7533, 0.0036, 0.3589], ["Si", 0.4992, 0.7504, 0.356], ["Ge", 0.7529, 0.5031, 0.3558], ["Si", 0.1236, 0.1264, 0.3117], ["Si", 0.3764, 0.3736, 0.3117], ["Si", 0.1236, 0.6264, 0.3117], ["Si", 0.3764, 0.8736, 0.3117], ["Si", 0.6236, 0.1264, 0.3117], ["Si", 0.8764, 0.3736, 0.3117], ["Si", 0.6236, 0.6264, 0.3117], ["Si", 0.8764, 0.8736, 0.3117], ["Si", 0.9986, 0.0014, 0.2682], ["Si", 0.2514, 0.2486, 0.2682], ["Si", 0.9986, 0.5014, 0.2682], ["Si", 0.2514, 0.7486, 0.2682], ["Si", 0.4986, 0.0014, 0.2682], ["Si", 0.7514, 0.2486, 0.2682], ["Si", 0.4986, 0.5014, 0.2682], ["Si", 0.7514, 0.7486, 0.2682], ["Ge", 0.1236, 0.3736, 0.2236], ["Si", 0.3764, 0.1264, 0.2236], ["Ge", 0.1236, 0.8736, 0.2236], ["Si", 0.3764, 0.6264, 0.2236], ["Ge", 0.6236, 0.3736, 0.2236], ["Si", 0.8764, 0.1264, 0.2236], ["Ge", 0.6236, 0.8736, 0.2236], ["Si", 0.8764, 0.6264, 0.2236], ["Si", 0.9986, 0.2486, 0.1781], ["Ge", 0.2514, 0.0014, 0.1781], ["Si", 0.9986, 0.7486, 0.1781], ["Ge", 0.2514, 0.5014, 0.1781], ["Si", 0.4986, 0.2486, 0.1781], ["Ge", 0.7514, 0.0014, 0.1781], ["Si", 0.4986, 0.7486, 0.1781], ["Ge", 0.7514, 0.5014, 0.1781], ["Si", 0.1236, 0.1264, 0.1336], ["Si", 0.3764, 0.3736, 0.1336], ["Si", 0.1236, 0.6264, 0.1336], ["Si", 0.3764, 0.8736, 0.1336], ["Si", 0.6236, 0.1264, 0.1336], ["Si", 0.8764, 0.3736, 0.1336], ["Si", 0.6236, 0.6264, 0.1336], ["Si", 0.8764, 0.8736, 0.1336], ["Si", 0.0016, 0.0008, 0.0883], ["Si", 0.2487, 0.2496, 0.088], ["Si", 0.9977, 0.5033, 0.0861], ["Si", 0.2455, 0.7535, 0.0917], ["Si", 0.4997, 0.001, 0.0926], ["Si", 0.7479, 0.2528, 0.0895], ["Si", 0.4951, 0.5023, 0.0882], ["Si", 0.7557, 0.7466, 0.087], ["Ge", 0.1231, 0.3749, 0.0398], ["Si", 0.3747, 0.1155, 0.0476], ["Ge", 0.1003, 0.8449, 0.0446], ["Si", 0.3735, 0.6397, 0.0464], ["Ge", 0.608, 0.3618, 0.0429], ["Si", 0.8793, 0.1383, 0.0445], ["Ge", 0.618, 0.8736, 0.0478], ["Si", 0.8774, 0.6271, 0.0362], ["Si", 0.9722, 0.2795, 0.9928], ["Ge", 0.2623, 0.9599, 0.0089], ["Si", 0.9889, 0.6793, 0.9702], ["Ge", 0.2425, 0.5282, 0.9974], ["Si", 0.506, 0.2101, 0.9982], ["Ge", 0.7274, 0.0236, 0.0053], ["Si", 0.4812, 0.7745, 0.0002], ["Ge", 0.7386, 0.4799, 0.9951], ["O", 0.1971, 0.0326, 0.963], ["O", 0.5517, 0.9928, 0.713], ["Y", 0.7281, 0.9548, 0.889], ["O", 0.4843, 0.4703, 0.4933], ["Y", 0.591, 0.5318, 0.7029], ["O", 0.9099, 0.8539, 0.58], ["O", 0.0057, 0.1362, 0.5873], ["Y", 0.0632, 0.8388, 0.5367], ["O", 0.5085, 0.7242, 0.6936], ["O", 0.2335, 0.2151, 0.6211], ["Y", 0.4604, 0.1873, 0.718], ["O", 0.9569, 0.9787, 0.882], ["O", 0.1645, 0.8671, 0.7496], ["Y", 0.8572, 0.4577, 0.9001], ["Y", 0.3563, 0.8466, 0.7273], ["Y", 0.2275, 0.5603, 0.8876], ["O", 0.329, 0.5025, 0.9506], ["O", 0.5463, 0.8821, 0.876], ["O", 0.0006, 0.2855, 0.7023], ["Y", 0.9069, 0.4841, 0.7116], ["O", 0.9693, 0.0104, 0.5003], ["Y", 0.4782, 0.4097, 0.9075], ["O", 0.6699, 0.4849, 0.9412], ["O", 0.5235, 0.2123, 0.6482], ["O", 0.0243, 0.5433, 0.8663], ["O", 0.9759, 0.7716, 0.6668], ["O", 0.1351, 0.14, 0.4659], ["Y", 0.9421, 0.1272, 0.8319], ["O", 0.5272, 0.7635, 0.5545], ["O", 0.0337, 0.5351, 0.4922], ["O", 0.5982, 0.5357, 0.7753], ["O", 0.446, 0.5943, 0.8762], ["O", 0.7713, 0.6443, 0.7052], ["O", 0.2929, 0.2996, 0.4902], ["Y", 0.6067, 0.0352, 0.6338], ["O", 0.8918, 0.6315, 0.9341], ["O", 0.7168, 0.532, 0.8565], ["O", 0.8314, 0.3373, 0.5736], ["O", 0.1883, 0.7553, 0.8588], ["O", 0.9533, 0.0726, 0.7627], ["Y", 0.9327, 0.5001, 0.5568], ["O", 0.8769, 0.3153, 0.8481], ["Y", 0.6867, 0.3656, 0.8092], ["Y", 0.3253, 0.2398, 0.8257], ["O", 0.5199, 0.0465, 0.4887], ["O", 0.6937, 0.8336, 0.7766], ["O", 0.6166, 0.1244, 0.98], ["Y", 0.2475, 0.0064, 0.6397], ["O", 0.9471, 0.5139, 0.634], ["Y", 0.9743, 0.8815, 0.7338], ["O", 0.1179, 0.3831, 0.5625], ["Y", 0.1597, 0.6966, 0.788], ["O", 0.7724, 0.6244, 0.5628], ["Y", 0.4065, 0.9473, 0.5422], ["Y", 0.92, 0.9853, 0.6348], ["O", 0.373, 0.8845, 0.4633], ["Y", 0.0334, 0.4211, 0.8097], ["Y", 0.3789, 0.3639, 0.6244], ["Y", 0.7754, 0.6631, 0.8002], ["O", 0.2975, 0.2715, 0.7513], ["O", 0.0268, 0.8079, 0.947], ["Y", 0.6888, 0.3342, 0.6258], ["O", 0.3782, 0.8684, 0.9813], ["Y", 0.6106, 0.0179, 0.7897], ["O", 0.794, 0.8012, 0.4864], ["Y", 0.0006, 0.0019, 0.9502], ["O", 0.3096, 0.0541, 0.7036], ["Y", 0.058, 0.3145, 0.6315], ["Y", 0.499, 0.2523, 0.5132], ["Y", 0.5707, 0.5545, 0.5562], ["Y", 0.1362, 0.1426, 0.7361], ["Y", 0.8374, 0.1521, 0.5474], ["O", 0.8508, 0.4706, 0.7789], ["O", 0.5668, 0.7191, 0.9638], ["O", 0.4319, 0.2568, 0.9557], ["Y", 0.4574, 0.7411, 0.6256], ["O", 0.2778, 0.098, 0.8755], ["O", 0.3929, 0.8015, 0.797], ["O", 0.247, 0.5157, 0.8152], ["O", 0.8675, 0.3743, 0.9737], ["Y", 0.3617, 0.9209, 0.8532], ["O", 0.3704, 0.5557, 0.5837], ["Y", 0.62, 0.6781, 0.8994], ["O", 0.1082, 0.2328, 0.8067], ["O", 0.7995, 0.9767, 0.9564], ["O", 0.0701, 0.0262, 0.6768], ["O", 0.4365, 0.4051, 0.6914], ["O", 0.873, 0.3837, 0.4619], ["O", 0.6925, 0.031, 0.5671], ["O", 0.3153, 0.6381, 0.7414], ["O", 0.2047, 0.96, 0.5603], ["O", 0.4238, 0.067, 0.8025], ["O", 0.4362, 0.9436, 0.6127], ["O", 0.7411, 0.3771, 0.6927], ["Y", 0.2579, 0.4574, 0.7248], ["O", 0.379, 0.1425, 0.5509], ["Y", 0.1268, 0.6544, 0.6422], ["O", 0.962, 0.751, 0.7954], ["Y", 0.4308, 0.6068, 0.804], ["O", 0.1984, 0.4604, 0.6559], ["O", 0.7837, 0.1538, 0.6412], ["O", 0.6343, 0.6277, 0.462], ["O", 0.7113, 0.2299, 0.4921], ["O", 0.2209, 0.7269, 0.4956], ["Y", 0.6724, 0.8322, 0.7079], ["Y", 0.984, 0.7655, 0.8747], ["Y", 0.224, 0.5393, 0.5338], ["O", 0.6807, 0.8322, 0.6308], ["O", 0.7439, 0.081, 0.8372], ["O", 0.2725, 0.7932, 0.6529], ["O", 0.8167, 0.972, 0.6973], ["O", 0.5109, 0.3337, 0.843], ["O", 0.0328, 0.2165, 0.9497], ["O", 0.6526, 0.2033, 0.7578], ["Y", 0.1842, 0.179, 0.5491], ["O", 0.0774, 0.5298, 0.7471], ["O", 0.5425, 0.3552, 0.5721], ["Y", 0.2443, 0.2066, 0.9306], ["O", 0.6168, 0.548, 0.6289], ["Y", 0.818, 0.1761, 0.7137], ["Y", 0.7217, 0.8343, 0.5516], ["Y", 0.8122, 0.6752, 0.6336], ["O", 0.7808, 0.7732, 0.8668], ["O", 0.096, 0.655, 0.5711], ["O", 0.115, 0.5956, 0.9658], ["O", 0.2813, 0.3556, 0.8855]]}, "structure_after_r2scan": {"lattice_angstrom": [[10.99, 0.0, 0.0], [0.0, 10.99, 0.0], [0.0, 0.0, 30.849]], "sites_fractional": [["Si", 0.0234, 0.0367, 0.4511], ["Si", 0.2339, 0.2403, 0.4458], ["Si", 0.9762, 0.4802, 0.4466], ["Si", 0.2727, 0.7729, 0.4481], ["Si", 0.4826, 0.98, 0.4441], ["Si", 0.7672, 0.2786, 0.4445], ["Si", 0.526, 0.5273, 0.4466], ["Si", 0.7374, 0.7268, 0.4472], ["Ge", 0.1207, 0.3755, 0.402], ["Si", 0.3769, 0.1289, 0.4027], ["Ge", 0.1202, 0.8784, 0.4069], ["Si", 0.3803, 0.6325, 0.4038], ["Ge", 0.6217, 0.3797, 0.401], ["Si", 0.8804, 0.1337, 0.4039], ["Ge", 0.6259, 0.8685, 0.4029], ["Si", 0.877, 0.625, 0.4023], ["Si", 1.0, 0.2501, 0.3556], ["Ge", 0.2492, 0.001, 0.3575], ["Si", 0.0002, 0.7513, 0.3581], ["Ge", 0.2535, 0.5039, 0.3579], ["Si", 0.4992, 0.25, 0.3565], ["Ge", 0.7534, 0.0025, 0.3584], ["Si", 0.5005, 0.7503, 0.3558], ["Ge", 0.753, 0.5034, 0.3553], ["Si", 0.1236, 0.1264, 0.3117], ["Si", 0.3764, 0.3736, 0.3117], ["Si", 0.1236, 0.6264, 0.3117], ["Si", 0.3764, 0.8736, 0.3117], ["Si", 0.6236, 0.1264, 0.3117], ["Si", 0.8764, 0.3736, 0.3117], ["Si", 0.6236, 0.6264, 0.3117], ["Si", 0.8764, 0.8736, 0.3117], ["Si", 0.9986, 0.0014, 0.2682], ["Si", 0.2514, 0.2486, 0.2682], ["Si", 0.9986, 0.5014, 0.2682], ["Si", 0.2514, 0.7486, 0.2682], ["Si", 0.4986, 0.0014, 0.2682], ["Si", 0.7514, 0.2486, 0.2682], ["Si", 0.4986, 0.5014, 0.2682], ["Si", 0.7514, 0.7486, 0.2682], ["Ge", 0.1236, 0.3736, 0.2236], ["Si", 0.3764, 0.1264, 0.2236], ["Ge", 0.1236, 0.8736, 0.2236], ["Si", 0.3764, 0.6264, 0.2236], ["Ge", 0.6236, 0.3736, 0.2236], ["Si", 0.8764, 0.1264, 0.2236], ["Ge", 0.6236, 0.8736, 0.2236], ["Si", 0.8764, 0.6264, 0.2236], ["Si", 0.9986, 0.2486, 0.1781], ["Ge", 0.2514, 0.0014, 0.1781], ["Si", 0.9986, 0.7486, 0.1781], ["Ge", 0.2514, 0.5014, 0.1781], ["Si", 0.4986, 0.2486, 0.1781], ["Ge", 0.7514, 0.0014, 0.1781], ["Si", 0.4986, 0.7486, 0.1781], ["Ge", 0.7514, 0.5014, 0.1781], ["Si", 0.1236, 0.1264, 0.1336], ["Si", 0.3764, 0.3736, 0.1336], ["Si", 0.1236, 0.6264, 0.1336], ["Si", 0.3764, 0.8736, 0.1336], ["Si", 0.6236, 0.1264, 0.1336], ["Si", 0.8764, 0.3736, 0.1336], ["Si", 0.6236, 0.6264, 0.1336], ["Si", 0.8764, 0.8736, 0.1336], ["Si", 0.0035, 0.9988, 0.089], ["Si", 0.2495, 0.2474, 0.0884], ["Si", 0.9989, 0.5012, 0.0863], ["Si", 0.2467, 0.7512, 0.0917], ["Si", 0.5018, 0.9981, 0.0925], ["Si", 0.7482, 0.2514, 0.0895], ["Si", 0.4962, 0.4999, 0.0886], ["Si", 0.7568, 0.7453, 0.0871], ["Ge", 0.1233, 0.3701, 0.0401], ["Si", 0.371, 0.1092, 0.0481], ["Ge", 0.097, 0.8403, 0.0452], ["Si", 0.3729, 0.633, 0.0468], ["Ge", 0.6058, 0.3584, 0.0431], ["Si", 0.8802, 0.1327, 0.0454], ["Ge", 0.6196, 0.8694, 0.0471], ["Si", 0.8785, 0.6237, 0.0364], ["Si", 0.9742, 0.27, 0.9943], ["Ge", 0.2612, 0.951, 0.0093], ["Si", 0.9861, 0.6661, 0.9701], ["Ge", 0.2428, 0.5205, 0.9976], ["Si", 0.5048, 0.2037, 0.0004], ["Ge", 0.7303, 0.019, 0.0056], ["Si", 0.482, 0.7655, 0.0012], ["Ge", 0.7405, 0.4708, 0.9951], ["O", 0.1944, 0.017, 0.9623], ["O", 0.5812, 0.9957, 0.708], ["Y", 0.7277, 0.9383, 0.888], ["O", 0.4782, 0.4675, 0.492], ["Y", 0.5972, 0.5152, 0.7014], ["O", 0.9197, 0.836, 0.5862], ["O", 0.0046, 0.1429, 0.583], ["Y", 0.0642, 0.8236, 0.5365], ["O", 0.5074, 0.7076, 0.6936], ["O", 0.2423, 0.2052, 0.6185], ["Y", 0.4638, 0.1788, 0.716], ["O", 0.9549, 0.9616, 0.88], ["O", 0.1648, 0.86, 0.7518], ["Y", 0.8577, 0.4379, 0.8998], ["Y", 0.3479, 0.8237, 0.7255], ["Y", 0.2271, 0.5406, 0.8862], ["O", 0.3261, 0.4889, 0.9504], ["O", 0.5483, 0.8585, 0.8786], ["O", 0.0159, 0.2766, 0.7018], ["Y", 0.9245, 0.4975, 0.7085], ["O", 0.9722, 0.0017, 0.4992], ["Y", 0.4773, 0.3948, 0.9078], ["O", 0.6713, 0.47, 0.9409], ["O", 0.5291, 0.2041, 0.6457], ["O", 0.0244, 0.5184, 0.8658], ["O", 0.0132, 0.6915, 0.6825], ["O", 0.1351, 0.1358, 0.4654], ["Y", 0.9384, 0.1044, 0.8281], ["O", 0.5274, 0.7504, 0.5516], ["O", 0.0314, 0.53, 0.4919], ["O", 0.6005, 0.5253, 0.7746], ["O", 0.4491, 0.5775, 0.8757], ["O", 0.7703, 0.6349, 0.7026], ["O", 0.2843, 0.3035, 0.4903], ["Y", 0.6109, 0.0243, 0.6342], ["O", 0.8935, 0.6128, 0.9332], ["O", 0.7223, 0.5171, 0.8558], ["O", 0.8255, 0.327, 0.5691], ["O", 0.1822, 0.7301, 0.8584], ["O", 0.9378, 0.0565, 0.7566], ["Y", 0.9316, 0.4927, 0.558], ["O", 0.8738, 0.2942, 0.8464], ["Y", 0.6862, 0.3558, 0.8094], ["Y", 0.3306, 0.2217, 0.8257], ["O", 0.5326, 0.0273, 0.4905], ["O", 0.6994, 0.8253, 0.774], ["O", 0.6175, 0.1204, 0.9829], ["Y", 0.2555, 0.9959, 0.6372], ["O", 0.9596, 0.4986, 0.6307], ["Y", 0.9783, 0.8566, 0.7297], ["O", 0.1195, 0.3772, 0.5618], ["Y", 0.1577, 0.6775, 0.7876], ["O", 0.7694, 0.6163, 0.5692], ["Y", 0.3995, 0.9309, 0.5394], ["Y", 0.9225, 0.0037, 0.6284], ["O", 0.3721, 0.883, 0.4617], ["Y", 0.0271, 0.397, 0.8086], ["Y", 0.3933, 0.3636, 0.6252], ["Y", 0.774, 0.6498, 0.7988], ["O", 0.2984, 0.2476, 0.7521], ["O", 0.017, 0.7967, 0.9472], ["Y", 0.6917, 0.3223, 0.6223], ["O", 0.3788, 0.8602, 0.9829], ["Y", 0.6221, 0.0129, 0.7848], ["O", 0.7978, 0.7869, 0.4894], ["Y", 0.9992, 0.9913, 0.9478], ["O", 0.3194, 0.0353, 0.7022], ["Y", 0.0697, 0.3101, 0.6308], ["Y", 0.4938, 0.2429, 0.5088], ["Y", 0.5669, 0.5413, 0.5549], ["Y", 0.1378, 0.1201, 0.7347], ["Y", 0.8433, 0.1485, 0.5376], ["O", 0.8506, 0.4498, 0.7745], ["O", 0.5656, 0.7058, 0.9648], ["O", 0.4319, 0.2458, 0.9569], ["Y", 0.4658, 0.7311, 0.6239], ["O", 0.2864, 0.0808, 0.8753], ["O", 0.3905, 0.7828, 0.7964], ["O", 0.2547, 0.4968, 0.8147], ["O", 0.8695, 0.3644, 0.9748], ["Y", 0.3724, 0.9068, 0.8514], ["O", 0.3616, 0.5491, 0.5825], ["Y", 0.621, 0.6625, 0.9002], ["O", 0.1041, 0.2069, 0.805], ["O", 0.7975, 0.9734, 0.9554], ["O", 0.0751, 0.0094, 0.6732], ["O", 0.4406, 0.3836, 0.6962], ["O", 0.8706, 0.379, 0.4621], ["O", 0.7339, 0.0219, 0.5732], ["O", 0.3095, 0.6222, 0.7401], ["O", 0.2009, 0.9464, 0.5615], ["O", 0.4368, 0.0492, 0.8027], ["O", 0.4419, 0.9369, 0.6092], ["O", 0.7541, 0.3789, 0.6876], ["Y", 0.2594, 0.4357, 0.7273], ["O", 0.374, 0.1258, 0.5434], ["Y", 0.1547, 0.6291, 0.6384], ["O", 0.9603, 0.7302, 0.7933], ["Y", 0.4318, 0.5912, 0.8036], ["O", 0.2123, 0.4437, 0.6571], ["O", 0.7849, 0.1438, 0.6506], ["O", 0.6357, 0.6214, 0.463], ["O", 0.7045, 0.2242, 0.4882], ["O", 0.2247, 0.7241, 0.495], ["Y", 0.6701, 0.8139, 0.7055], ["Y", 0.9827, 0.7462, 0.8748], ["Y", 0.2246, 0.5257, 0.5294], ["O", 0.6615, 0.8076, 0.6279], ["O", 0.742, 0.0641, 0.8366], ["O", 0.2812, 0.7839, 0.6523], ["O", 0.8431, 0.8822, 0.6777], ["O", 0.512, 0.3167, 0.8438], ["O", 0.0359, 0.2064, 0.9513], ["O", 0.6528, 0.2055, 0.7571], ["Y", 0.1851, 0.1759, 0.5477], ["O", 0.0829, 0.5054, 0.7514], ["O", 0.5403, 0.3379, 0.567], ["Y", 0.248, 0.1892, 0.9307], ["O", 0.577, 0.5074, 0.628], ["Y", 0.8233, 0.2029, 0.7153], ["Y", 0.7203, 0.8186, 0.5543], ["Y", 0.8479, 0.697, 0.6365], ["O", 0.7807, 0.7569, 0.8657], ["O", 0.0984, 0.6442, 0.5692], ["O", 0.1154, 0.589, 0.9668], ["O", 0.2834, 0.3369, 0.8852]]}, "definitions": "The barrier for holes is the channel's valence edge less the insulator's, and that for electrons is the insulator's conduction edge less the channel's. By our own rule, the glass's valence edge passes over one filled level for every 20 anions, which in oxides usually puts it 0.2 to 0.7 eV under the highest, and with nitrogen can put it further. Its conduction edge passes over up to as many empty levels that are spread over fewer than ten atoms.", "run_times": ["r²SCAN and HSE06 on the channel's crystal in our DFT code (8 atoms): 120 s on 16 vCPUs (Intel Xeon).", "melt, quench and vibrations of the glass with PET-MAD, 6 runs (100 atoms): 794 to 1,457 s each on 4 vCPUs (AMD EPYC, Intel Xeon).", "r²SCAN relaxation of the glass in our DFT code, 6 runs (100 atoms): 71 to 793 s each on 16 vCPUs (AMD EPYC, Intel Xeon).", "levels of the glass in our DFT code, once with HSE06 and twice with dielectric-dependent PBE0, 6 runs (100 atoms): 268 to 374 s each on 16 vCPUs (AMD EPYC, Intel Xeon).", "melt and quench of the insulator on the channel with PET-MAD, 10 runs (214 atoms): 594 to 1,155 s each on 16 vCPUs (AMD EPYC, Intel Xeon).", "r²SCAN relaxation of the stack in our DFT code, 10 runs (214 atoms): 124 to 294 s each on 16 vCPUs (AMD EPYC, Intel Xeon)."]}